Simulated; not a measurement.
{"formula": "Bi2CuO4", "space_group": "I4cm", "property": "relaxed structure and formation energy", "method": {"name": "r²SCAN", "program": "dft", "known_error": "On oxides and halides in our tests, it missed measured formation enthalpies by 0.07 eV per atom and volumes by 1% on average. Its competing phases and elements may have used any of our builds. Put on one zero, their energies agreed within 0.13 meV per atom in nine of ten, but about one magnetic run in fifty ended in another state."}, "notes": ["A learned potential took the relaxation's first steps, and DFT finished it. No distortion of lower symmetry was looked for, except any that an order of spins or orbitals brings, so the crystal may be unstable against one.", "The values with spin–orbit coupling rest on a further run, with no atom moved and the spins started along c. All the others leave it out. In our tests on four compounds of Pb, formation energies lay 0.12 eV per atom below measured enthalpies on average without the coupling, and 0.03 below with it.", "The hull is built from a list of measured and predicted phases of these elements, in the same method. Most of those were relaxed by a learned potential and then loosely by DFT, which in a few left the potential's cell as it was.", "In our tests the cohesive energies of 22 transition metals missed by 0.4 eV per atom on average, and a compound carries its elements' errors in proportion.", "Without spin–orbit coupling, which lowers free atoms of Tl, Pb, Bi and Po, the cohesive energy is too high.", "The formation energy is relative to rhombohedral Bi, fcc Cu and O₂ molecules.", "A real form can lie above another if it is made at high pressure or temperature. DFT can also misrank two forms, as r²SCAN puts rutile above anatase, and hcp Co above bcc.", "r²SCAN binds monovalent Cu in oxides too weakly against divalent Cu and the metal, by about 0.1 eV for each Cu atom in our test against measurement. So it makes Cu₂O unstable against CuO and Cu, though the real one is stable.", "r²SCAN can choose the wrong magnetic order, or give one to a crystal that really has none."], "caution": "Some of these results are doubtful; see the notes after them.", "values": {"formation_energy_eV_per_atom": -1.075, "energy_above_hull_meV_per_atom": 88, "cohesive_energy_eV_per_atom": 3.91, "band_gap_eV": 1.43, "gap_is_direct": false, "least_direct_gap_eV": 1.49, "density_g_per_cm3": 8.35, "volume_Å3_per_atom": 15.5, "magnetic_order": "antiferromagnetic", "kind_of_order_is_decided_in_this_method": true, "net_moment_μB_per_formula_unit": 0.0, "formation_energy_with_spin_orbit_eV_per_atom": -0.962, "band_gap_with_spin_orbit_eV": 1.38, "dimensions_of_bonding": 3, "is_polar": true, "nearest_neighbours_Å": {"Cu–O": 1.93, "Bi–O": 2.2}, "neighbours": {"Bi": "6 O (2 at 2.20, 2 at 2.21 and 2 at 2.99 Å)", "Cu": "4 O at 1.93 Å and 2 Cu at 2.77 Å [CuO₄ square]", "O": "1 Cu at 1.93 Å and 3 Bi (1 at 2.20, 1 at 2.21 and 1 at 2.99 Å)"}, "shortest_distances_of_other_pairs_Å": {"Bi–Bi": 3.42, "Bi–Cu": 3.48}, "lowest_mixture_of_other_formulas": [{"formula": "Bi2O3", "space_group": "P2_1/c", "share_of_atoms": 0.714, "formation_energy_eV_per_atom": -1.284, "structure_is_from": "the Materials Project"}, {"formula": "CuO", "space_group": "C2/c", "share_of_atoms": 0.286, "formation_energy_eV_per_atom": -0.771, "structure_is_from": "the Materials Project"}], "energy_above_that_mixture_meV_per_atom": 62}, "measured": ["Measured on CuBi2O4 (P4/ncc): band gap 1.7 eV.", "Measured on CuBi2O4 (P4/ncc): band gap 1.8 eV (p-type).", "Measured on Bi2CuO4 (kusachiite, P4/ncc): density 8.5 g/cm³.", "Measured on CuBi2O4 (P4/ncc): density 8.56 g/cm³.", "Measured on CuBi2O4 (P4/ncc): volume 15.03 Å³/atom (290 K, diffraction).", "Measured on CuBi2O4 (P4/ncc): volume 14.96 Å³/atom (75 K, diffraction)."], "structure": {"cell": {"a": 8.858, "c": 5.532}, "sites": [["Bi", "8c", 0.1696, 0.6696, 0], ["Cu", "4a", 0, 0, 0.2046], ["O", "16d", 0.1119, 0.1861, 0.1893]], "relaxed_in": "r²SCAN", "before_relaxation": {"source": "a calculated one from the Alexandria database", "space_group": "I4cm", "cell": {"a": 8.894, "c": 5.638}, "sites": [["Bi", "8c", 0.1703, 0.6703, 0], ["Cu", "4a", 0, 0, 0.1988], ["O", "16d", 0.1059, 0.1907, 0.1821]]}}, "notes_on_the_results": {"notes": ["Through its 6 O, Bi shares edges with 2 Bi and 2 Cu, and corners with 8 Bi (Bi–O–Bi 103 to 126°) and 2 Cu. Through its 4 O, Cu shares edges with 4 Bi, and corners with 4 Bi.", "The crystal lies 88 meV per atom above another structure of this formula, a measured one (COD 1006031) in space group P4/ncc. That structure has a formation energy of −1.162 eV per atom and 15.1 Å³ per atom, and is listed with 28 atoms in its primitive cell. On its own mesh of k-points, that structure's gap is 1.4 eV in r²SCAN (a full calculation may find another magnetic order, and a gap that differs by about 1 eV).", "The relaxed crystal is itself among the listed phases, one from the Materials Project, and the Materials Project or the COD lists a sample in its space group.", "The band gap is indirect, from a point near k = (0.58, 0, 0) to the zone-boundary point k = (0.5, 0.5, 0.5). The least direct gap lies at the zone-boundary point k = (0.5, 0, 0.5). Here k is in the reciprocal axes of the conventional cell.", "Without a U, the gap in r²SCAN of a compound with moments on an open d shell can be several times too narrow."]}, "run_times": {"relaxation_and_ground_state": ["The learned potential PET-MAD, first guess at the structure, which DFT may not use (14 atoms): 10 s on 4 vCPUs (Intel Xeon).", "r²SCAN single point, 12 runs: from 8 s (14 atoms, 48 k-points, light settings) to 47 s (28 atoms, 24 k-points, spin-polarised, light settings) on 4 vCPUs (AMD EPYC), summing to 5.1 min.", "r²SCAN single point, 3 runs (spin-polarised): from 15 s (14 atoms, 180 k-points) to 22 s (56 atoms, 3×3×3 k-mesh, light settings) on 16 vCPUs (AMD EPYC), summing to 56 s.", "r²SCAN relaxation, 2 runs (14 atoms, spin-polarised): 11 s (45 k-points, 5 steps) and 15 s (96 k-points, 6 steps) on 16 vCPUs (AMD EPYC).", "r²SCAN single point with band energies, 6 runs (14 atoms, 180 k-points, spin-polarised): from 15 s to 20 s (both of those: bands at 34 k-points) on 16 vCPUs (AMD EPYC), summing to 1.8 min.", "r²SCAN single point with band energies (14 atoms, 32 k-points, bands at 13 k-points, spin-polarised): 21 s on 4 vCPUs (AMD EPYC).", "r²SCAN+SOC single point with band energies (14 atoms, 32 k-points, bands at 13 k-points): 42 s on 16 vCPUs (AMD EPYC).", "Together these used 84 vCPU-minutes."]}}